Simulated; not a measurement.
{"formula": "NaFeGe2O6", "space_group": "C2/c", "property": "band gap and magnetic moments under pressure", "method": {"name": "r²SCAN+U (U = 2.5 eV on Fe), from cells of slightly less and more volume with the shape and atoms relaxed, at 0 K", "program": "dft", "known_error": "In our tests of r²SCAN on nine mostly stiff crystals without moments, the gap's dE/d ln V was on average 1.0 eV from the measured one and its dE/dP 7 meV per GPa, though a soft crystal's error per GPa can be many times that, and those tests say nothing of a magnet's slopes."}, "notes": ["The remaining notes are on the crystal's structure and ground state.", "In our tests on oxides, the gap in r²SCAN with a U missed measured ones by 0.5 eV on average, and was about as often too wide as too narrow.", "r²SCAN+U can choose the wrong magnetic order, or give one to a crystal that really has none."], "caution": "Some of these results are doubtful; see the notes after them.", "values": {"gap_slope_with_pressure_meV_per_GPa": null, "gap_slope_with_log_volume_eV": null, "least_direct_gap_slope_with_log_volume_eV": null, "log_moment_slope_with_log_volume": 0.04, "hydrostatic_bulk_modulus_GPa": 85.3}, "structure": {"cell": {"a": 10.042, "b": 8.911, "c": 5.522, "beta": 107.65}, "sites": [["Na", "4e", 0, 0.1994, 0.25], ["Fe", "4e", 0, 0.5969, 0.25], ["Ge", "8f", 0.2121, 0.0938, 0.7698], ["O", "8f", 0.1053, 0.4187, 0.1308], ["O", "8f", 0.1382, 0.0078, 0.985], ["O", "8f", 0.1426, 0.2713, 0.6973]], "relaxed_in": "r²SCAN+U (U = 2.5 eV on Fe)", "starting_structure": "a calculated one from the Materials Project"}, "ground_state": {"method": "r²SCAN+U", "program": "dft", "energy_above_hull_meV_per_atom": 0, "band_gap_eV": 3.07, "magnetic_order": "antiferromagnetic"}, "notes_on_the_results": {"notes": ["With 2% less and more volume (steps of 0.02 in ln V), and the shape and atoms relaxed, in the same magnetic order, the pressure changes by +1.70 and −1.71 GPa, which is a bulk modulus of 85.3 GPa. Each 1% of volume changes a by 0.36%, b by 0.39% and c by 0.42%, and the angles too.", "The r²SCAN+U gap changes by −26 meV when squeezed and by +9 meV when stretched. Those make no single slope. The squeezed side alone gives a dE/d ln V of 1.28 eV and the stretched side 0.47, and neither counts as a result.", "The least direct gap changes by −27 meV when squeezed and by +9 meV when stretched. Those make no single slope. The squeezed side alone gives a dE/d ln V of 1.37 eV and the stretched side 0.46, and neither counts as a result.", "The integral of the spin density's size, which is 0.48 μB per atom, changes by −0.07% when squeezed and by +0.09% when stretched, so d ln m/d ln V is 0.04."]}, "run_times": {"this_property": ["r²SCAN+U relaxation in a fixed cell, 7 runs (40 atoms, 84 k-points, spin-polarised): from 47 s (2 steps) to 2.3 min (5 steps) on 16 vCPUs (AMD EPYC), summing to 10 min.", "r²SCAN+U single point with band energies, 3 runs (40 atoms, 84 k-points, spin-polarised): from 63 s to 79 s (both of those: bands at 59 k-points) on 16 vCPUs (AMD EPYC), summing to 3.5 min.", "Together these used 3.7 vCPU-hours."]}}